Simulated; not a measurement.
{"fragment": "MoI4", "formula": "MoI4", "face": "Mo₃Si(110)", "about": "Part of a network of reactions for the thermal atomic layer deposition of Mo3Si on itself. The slab was cut from the crystal at rev-vdW-DF2's lattice (a = 4.891 Å), and is 6.7 Å thick, with its lowest 44% of atoms held and Si outermost. In rev-vdW-DF2 it had the lowest surface energy of 15 endings of 5 low-index faces that aren't polar, each in its smallest cell, at chemical potentials midway between those of the film's equilibria with its two neighbouring solids. In rev-vdW-DF2's tests of this slab with Cl, CO and an adatom, a finer k-mesh than the energies' moved an energy of adsorption by up to 0.008 eV (0.5%), a wider cell (where the site was the same) by 0.005 eV (0.3%), and more held layers by 0.05 eV (3.1%), where the percentages are of those energies' mean size.", "method": "Plane-wave PAW DFT. rev-vdW-DF2 made the structures and vibrations, from starts that learned potentials proposed, and r²SCAN+rVV10, optB88-vdW and RPBE are single points on those structures. optB88-vdW is close kin to rev-vdW-DF2, so their agreement shows little, and RPBE has no dispersion, so it binds large fragments too weakly. A star marks what is adsorbed. Each fragment is alone in its cell on a clean face, where a film that grows is crowded and rough. Energies are electronic, with no zero-point energy unless they say so. The slab is Mo48Si24, with its lowest 32 atoms held, in a cell of 1.35 nm² by 22.5 Å, with a dipole correction. Its k-mesh is 2×2 shifted for structures and 3×3 shifted for energies, which are extrapolated from a Gaussian smearing of 0.2 eV. Each energy had a search for lower electronic states. rev-vdW-DF2's also tested for a magnet, and the other methods have spin only where it found one. Free molecules and solids were relaxed in rev-vdW-DF2 too, in cells and meshes of their own, and each method has one cutoff for them and the slab. Atoms count as bonded within 1.22 times the sum of their covalent radii plus 0.1 Å, and hollows of different stacking aren't told apart. Wavenumbers are with the slab held still, so by the reduced mass the stretch of a bond to one of its atoms is too low, by up to about half where that atom is much the lighter.", "search": "The learned potential PET-MAD relaxed 64 starts, which were made by bringing the free molecule down onto the face, and as that could put its centre on the slab, 48 more that were docked. It then tried 32 changes to the lowest. Another learned potential relaxed 96 more starts. DFT relaxed 5 of the proposed structures.", "known_errors": ["Against 9 binding energies of H, O and small molecules on Ru, Rh and Ir, derived from measurements, the mean absolute error was 0.33 eV (29% of the mean size) in rev-vdW-DF2, 0.49 (43%) in r²SCAN+rVV10, 0.33 (29%) in optB88-vdW and 0.29 (25%) in RPBE. In rev-vdW-DF2, all of them were too strong. RPBE's error is mostly that of NH₃ and two alkanes, which it binds too weakly or not at all. In rev-vdW-DF2, 7 differences between them of over 0.2 eV (0.61 on average) were 25% off, and 100% had the right sign. So rev-vdW-DF2 missed our pass mark (0.2 eV and 25%, with differences under 50% off and 85% right in sign). Trends between faces are barely tested. No measured case had a halogen, a precursor or a large ligand, or was on Mo or a compound.", "In all 26 whole reactions that were checked against tabulated enthalpies (of metal halides, carbonyls and RuO₄), all four methods put the way from the gaseous precursor to the film too far uphill, by a mean 1.6 to 1.9 eV a molecule (47% to 57% of the mean size). Their spread doesn't show this error, and how it's shared among the steps is unknown.", "A random 75 early fragments were searched again, about three times as hard and from another seed. In rev-vdW-DF2 that found a state over 0.1 eV lower (3% of a mean formation energy) in 6 of them, by at most 0.8 eV. The larger ones among them had had about 50 to 65 starts on PET-MAD, where later ones have 112."], "first_starts_that_became_something_else_on_PET-MAD": {"MoI3* + I*": 28}, "adsorption_energy_eV": {"reaction": "MoI4(g) → MoI4*", "unpaired_electrons_in_the_gas": 2, "rev-vdW-DF2": -4.06, "r²SCAN+rVV10": -3.8, "optB88-vdW": -3.94, "RPBE": -2.04, "range": "2.02 eV, 58% of their mean size (0.26 eV without RPBE)", "signs": "agree"}, "formation_energy_eV": {"reaction": "Mo(solid) + 4 HI(g) → MoI4* + 2 H2(g)", "rev-vdW-DF2": -5.0, "r²SCAN+rVV10": -5.16, "optB88-vdW": -5.21, "RPBE": -3.17, "range": "2.04 eV, 44% of their mean size (0.21 eV without RPBE)", "signs": "agree"}, "desorption": {"about": "Whole, by detailed balance with an ideal gas, assuming that every collision sticks with no barrier, on 15 sites a nm². It may react sooner. The adsorbate's atoms vibrate harmonically on a rigid slab, with imaginary modes and those under 50 cm⁻¹ raised to that, which understates the entropy of what is loosely bound.", "°C": [200, 300, 400], "rev-vdW-DF2_zero_point_change_on_adsorbing_eV": 0.02, "free_energy_of_adsorption_at_10_Pa_eV": {"rev-vdW-DF2": [-2.54, -2.24, -1.94], "r²SCAN+rVV10": [-2.29, -1.98, -1.68], "optB88-vdW": [-2.42, -2.12, -1.82], "RPBE": [-0.53, -0.22, 0.07]}, "log10_rate_constant_per_s": {"rev-vdW-DF2": [-23.5, -16.2, -11.1], "r²SCAN+rVV10": [-20.8, -14.0, -9.2], "optB88-vdW": [-22.3, -15.2, -10.2], "RPBE": [-2.1, 1.5, 4.0], "range": [21.4, 17.7, 15.1], "range_without_RPBE": [2.7, 2.2, 1.9]}}, "in_rev-vdW-DF2": {"bonded": "Mo to 1 Mo and 1 Si; I to 1 Si (×2); I to 1 Mo (×2)", "bonds_to_the_slab_Å": {"Mo1–Mo(s)": [2.42], "Mo1–Si(s)": [2.56], "I2–Si(s)": [2.73], "I3–Si(s)": [2.73], "I4–Mo(s)": [2.91], "I5–Mo(s)": [2.91]}, "own_bonds_Å": {"Mo1–I2": 2.87, "Mo1–I3": 2.87, "Mo1–I4": 2.82, "Mo1–I5": 2.82}, "bader_charge_e": -0.73, "bader_charges_e": {"Mo1": 0.65, "I2": -0.35, "I3": -0.35, "I4": -0.34, "I5": -0.34}, "work_function_eV": {"clean": 4.7, "with_it": 4.83}, "d_band_centre_of_the_bonded_atoms_when_clean_eV": -0.28, "largest_move_of_a_slab_atom_Å": 0.1, "wavenumbers_cm-1": "22 39 42 60 69 79 81 86 94 98 105 114 173 195 203", "poses_and_their_eV_above_it_on_the_structures_mesh": [["Mo to 1 Mo and 1 Si; I to 1 Si (×2); I to 1 Mo (×2)", 0.0], ["Mo to 1 Mo and 1 Si; I to 1 Mo (×2); I to 1 Si (×2)", 0.0]], "structure_Å": "Mo1 0.00 0.00 1.68; I2 2.64 0.47 2.70; I3 -0.44 2.64 2.70; I4 0.74 -2.64 2.34; I5 -2.74 -0.18 2.34; Mo(s) 0.46 0.66 -0.60; Si(s) -1.10 -1.56 -0.04; Si(s) 2.85 -0.19 0.06; Si(s) -1.13 2.62 0.06; Mo(s) 1.30 -2.39 -0.50; Mo(s) -2.69 0.43 -0.50"}, "run_times": ["a search for a fragment's poses with the learned potential PET-MAD (77 atoms): 447 s on 16 vCPUs (AMD EPYC).", "relaxations with a learned potential, and not DFT (77 atoms): 13 s on one shared H100.", "rev-vdW-DF2 relaxation of a slab, 6 runs (72 to 77 atoms): 31 to 389 s each on 16 vCPUs (AMD EPYC).", "rev-vdW-DF2 single point on a slab, with a search for lower electronic states, 3 runs (72 to 77 atoms): 19 to 396 s each on 16 vCPUs (AMD EPYC).", "r²SCAN+rVV10 single point on a slab, with a search for lower electronic states, 2 runs (72 to 77 atoms): 95 to 196 s each on 16 vCPUs (AMD EPYC).", "optB88-vdW single point on a slab, with a search for lower electronic states, 2 runs (72 to 77 atoms): 30 to 76 s each on 16 vCPUs (AMD EPYC).", "RPBE single point on a slab, with a search for lower electronic states, 2 runs (72 to 77 atoms): 39 to 68 s each on 16 vCPUs (AMD EPYC).", "rev-vdW-DF2 force constants of an adsorbate by finite differences in the DFT code (77 atoms): 561 s on 16 vCPUs (AMD EPYC)."]}